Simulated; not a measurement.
{"formula": "FePd2Ag", "space_group": "P4/mmm", "property": "orbital make-up of the electronic states", "method": {"name": "r²SCAN, with Löwdin's projections of the states", "program": "our DFT code", "known_error": "In our tests on 61 crystals, our DFT code and VASP agreed within 0.05 eV on a centre and 1 point on a share nine times in ten, but another choice of orbitals often changes a share by 10 to 60% of itself, and typically moves a centre by 0.1 eV, or by 0.3 for an early metal's d and 0.7 for a metal's p."}, "notes": ["Our DFT code projects the states on free atoms' orbitals, made orthogonal by Löwdin's method, and our own script averages over energy, so counts and shares are approximate.", "A shell's centre is the mean energy of the middle 80% of its filled states, over all its element's atoms, and its marks are the means around their 10% and 90% points. Its count includes its share of the bonds, so a formally empty shell has one too.", "Energies are from the Fermi level, and states are counted down to −12 eV. A shell may have gaps between its marks, so its centre is a mean and needn't be a level. Weight in a distant band can pull a mark far out, and the centre too.", "Densities of states are of both spins, and are converged to about 5%, except beside narrow peaks and in dips. Those at the Fermi level are averaged over about 0.1 eV, so beside a steep edge they take in its tail.", "The rest of the states lies in shells that aren't named, such as most elements' outer s, or in no orbital, as between the atoms. Most metals' empty p shells aren't projected on, so their neighbours' counts and shares take in part of that weight.", "The remaining notes are on the crystal's structure and ground state.", "r²SCAN can give a metal moments that are too large, or that the real one lacks, and can choose the wrong order."], "structure": {"cell": {"a": 2.907, "c": 7.122}, "sites": [["Fe", "1a", 0, 0, 0], ["Pd", "2h", 0.5, 0.5, 0.2223], ["Ag", "1b", 0, 0, 0.5]], "relaxed_in": "r²SCAN", "starting_structure": "a calculated one from the Alexandria database"}, "values": {"filled_shells": {"Fe 3d": {"electrons_per_atom": 6.4, "centre_eV": -3.86, "lower_mark_eV": -5.6, "upper_mark_eV": -1.1}, "Pd 4d": {"electrons_per_atom": 9.4, "centre_eV": -3.02, "lower_mark_eV": -5.2, "upper_mark_eV": -1.4}, "Ag 4d": {"electrons_per_atom": 9.9, "centre_eV": -4.38, "lower_mark_eV": -5.6, "upper_mark_eV": -2.5}}, "states_at_the_fermi_level_per_eV_per_atom": 0.38, "mean_states_per_eV_per_atom_in_ranges_from_the_fermi_level": {"−1.5 to 0 eV": 0.66, "−0.3 to 0 eV": 0.48, "0 to 0.3 eV": 0.4, "0 to 1.5 eV": 0.7}, "shares_at_the_fermi_level_percent": {"Fe 3d": 39, "Pd 4d": 23, "Ag 4d": 3, "the rest": 35}, "states_at_the_fermi_level_per_eV_per_atom_of_its_element": {"Fe 3d": 0.6, "Pd 4d": 0.17, "Ag 4d": 0.049}}, "ground_state": {"method": "r²SCAN", "program": "our DFT code", "energy_above_hull_meV_per_atom": 0, "magnetic_order": "ferromagnetic"}, "notes_on_the_results": {"notes": ["Within 1.5 eV of the Fermi level the density of states, per eV and atom and averaged over about 0.1 eV, is highest (1.81) at the lower end of that range. Within 1.5 eV of the Fermi level it is lowest (0.37) at +0.05 eV."]}, "run_times": {"this_property": ["Our DFT code, r²SCAN single point with density of states (4 atoms, 720 k-points, 4,761-point k-mesh for the density of states, spin-polarised): 50 s on 4 vCPUs (AMD EPYC)."]}}